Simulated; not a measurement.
{"formula": "Rb3Na3MnBr8", "space_group": "R-3m", "property": "band gap", "method": {"name": "HSE06, without phonons or spin–orbit coupling", "program": "dft"}, "notes": ["The least direct gap is taken within one spin.", "Excitations within a partly filled d shell can absorb light far below this gap.", "Coordinates of k are in the reciprocal axes of the conventional cell.", "The remaining notes are on the crystal's structure and ground state.", "r²SCAN+U+rVV10 can choose the wrong magnetic order, or give one to a crystal that really has none."], "caution": "The crystal's structure or ground state is in some doubt; see the notes after the results.", "structure": {"cell": {"a": 8.565, "c": 23.365}, "sites": [["Rb", "9d", 0.5, 0, 0.5], ["Na", "9e", 0.5, 0, 0], ["Mn", "3a", 0, 0, 0], ["Br", "6c", 0, 0, 0.2636], ["Br", "18h", 0.1537, 0.8463, 0.0651]], "relaxed_in": "r²SCAN+U+rVV10 (U = 1.7 eV on Mn)", "starting_structure": "a calculated one from the Alexandria database"}, "values": {"band_gap_eV": 4.55, "gap_type": "indirect, but nearly direct", "valence_top_at": "zone-boundary point k = (0, 0.5, 1)", "conduction_bottom_at": "Γ", "least_direct_gap_eV": 4.57, "least_direct_gap_at": "Γ", "sizes_of_the_largest_moments_within_atomic_spheres_μB": {"Mn": 4.6}}, "ground_state": {"method": "r²SCAN+U+rVV10", "program": "dft", "energy_above_hull_meV_per_atom": 43, "band_gap_eV": 3.87, "magnetic_order": "ferromagnetic", "kind_of_order_is_decided_in_this_method": false}, "notes_on_the_results": {"notes": ["Both edges belong to the majority spin.", "The remaining notes are on the crystal's structure and ground state.", "The magnetic order is undecided, since the lowest states are too close to rank with confidence. The spins lie 8.6 Å or more apart and hardly couple, so they would be paramagnetic at all but the lowest temperatures.", "The gap depends on the order: in r²SCAN+U+rVV10 and on the same k-points, another state, with opposed spins and no net moment, has a gap that is 0.14 eV wider."], "on_the_method": {"known_error": "We have no test on such salts of divalent manganese, and in our tests on ten ionic halides without moments, to which it gave 4 to 6 eV, HSE06 was 1.1 to 2.6 eV narrower than the measured band gap."}}, "run_times": {"this_property": ["HSE06 single point with band energies (15 atoms, 16 k-points, bands at 2 k-points, spin-polarised): 33 s on 16 vCPUs (Intel Xeon)."]}}